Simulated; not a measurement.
{"formula": "Sr2MgP2", "space_group": "Ibam", "property": "large polarons", "method": {"name": "r²SCAN+rVV10, by Fröhlich's model and Feynman's solution of it, from the band masses, the Born charges and the vibrations at Γ, with the response to a field in r²SCAN", "program": "dft", "known_error": "In our tests on six simple semiconductors and halides, the electrons' coupling lay within 20% of the value that follows from measurements in five (listed by Devreese, arXiv:cond-mat/0004497) and was half of it in CuCl (whose measured phonon we took from memory), and holes, edges of d or f bands and compounds of Pb, Bi or Po weren't tested."}, "notes": ["Masses are in electron masses, at the polar phonons' energy from each band edge, and α is the Fröhlich coupling. The model leaves out short-range forces, which can trap a carrier whatever its α.", "Here k is in the reciprocal vectors of the cell that is given.", "The remaining notes are on the crystal's structure and ground state.", "The gap in r²SCAN+rVV10 is typically 20 to 30% too narrow, by our tests."], "values": {"electron_frohlich_coupling": 1.09, "electron_polaron_binding_meV": 37, "electron_polaron_mass_m_e": 0.5, "hole_frohlich_coupling": 1.28, "hole_polaron_binding_meV": 43, "hole_polaron_mass_m_e": 0.68, "mean_longitudinal_polar_phonon_meV": 33}, "structure": {"cell": {"a": 6.847, "b": 12.325, "c": 6.242}, "sites": [["Sr", "8j", 0.1688, 0.3562, 0], ["Mg", "4a", 0, 0, 0.25], ["P", "8j", 0.2223, 0.1111, 0]], "relaxed_in": "r²SCAN+rVV10", "starting_structure": "a calculated one from the Alexandria database"}, "ground_state": {"method": "r²SCAN+rVV10", "program": "dft", "energy_above_hull_meV_per_atom": 25, "magnetic_order": "none"}, "notes_on_the_results": {"notes": ["ε∞ is 6.89 and ε₀ is 15.8, and 1/ε∞ − 1/ε₀, as a mean over directions, is 0.0810. The longitudinal polar modes that screen most lie between 22 and 45 meV.", "Electrons, at the zone-boundary point k = (0, 1, 0): the conductivity mass is 0.40, and α uses ⟨√m⟩² = 0.43. Summed over the polar modes, α is 1.09, and with a mean phonon of 33 meV the length √(ħ/2mω) is 16.3 Å. The polaron is bound by 36.7 meV, and its mass is 0.50. By direction and band, the masses run from about 0.25 to 0.85 or more, so one mass stands for them only roughly.", "Holes, at the zone-boundary point k = (0, 1, 0): the conductivity mass is 0.51, and α uses ⟨√m⟩² = 0.60. Summed over the polar modes, α is 1.28, and with a mean phonon of 33 meV the length √(ħ/2mω) is 13.9 Å. The polaron is bound by 43.4 meV, and its mass is 0.68. With the band's anisotropy, the coupling is taken to add to the polaron's mass as α = 1.54 would in a round band. By direction and band, the masses run from about 0.34 to 2.4 or more, so one mass stands for them only roughly.", "The remaining notes are on the crystal's structure and ground state.", "The crystal lies 25 meV per atom above another structure of this formula, one from OQMD in space group Cmc2_1."]}, "run_times": {"this_property": ["r²SCAN+rVV10 finite-difference Γ-point phonons with their ground state (10 atoms, 72 k-points): 22 s on 16 vCPUs (AMD EPYC).", "r²SCAN DFPT permittivity and Born charges with their ground state (10 atoms, 72 k-points, further k-points of its own for the field's response): 37 s on 16 vCPUs (Intel Xeon).", "r²SCAN+rVV10 single point with band energies (10 atoms, 32 k-points, bands at 56 k-points): 7 s on 16 vCPUs (Intel Xeon).", "r²SCAN+rVV10 single point with band energies (10 atoms, 32 k-points, bands at 4 k-points): 11 s on 4 vCPUs (Intel Xeon).", "Together these used 18 vCPU-minutes."]}}